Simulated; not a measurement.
{"formula": "Cu2HgSnSe3S", "space_group": "Cm", "property": "point defect", "of": {"defect": "Hg vacancy"}, "method": {"name": "r²SCAN supercell at one k-point, searched from several starting structures in PBEsol, corrected for its size, and set against HSE06's band edges", "program": "VASP 6.6.1, with our DFT code for the band edges and the permittivity, and pydefect 0.10.1 for the correction", "known_error": "This sort of defect wasn't checked systematically, but donors' levels deeper than 0.1 eV were 0.4 eV from measured ones on average, and anion vacancies' 0.6 eV; formation energies were 0.5 eV off for Schottky and Frenkel pairs, nearly all in halides, and a like calculation of neutral oxygen vacancies was 0.8 eV off; those tests had no host whose gap r²SCAN closes."}, "notes": ["Charges from +2 to −2 were calculated, in a supercell of 48 atoms whose images lie 10.8 Å apart. There, at one mean-value k-point, away from Γ, VASP relaxed 22 defect structures with PBEsol, and then, with r²SCAN, the best at each charge that the defect held. A relaxation stops, often at its first step in the second functional, once it is predicted to gain under 4 meV more in the first or 8 meV in the second, and that gain is counted. One that runs out of steps may have up to 50 meV left. The size correction (after Kumagai and Oba) uses a static permittivity of 16.1 to 18.6 by axis, from our DFT code's perturbation theory with r²SCAN. That functional gives this crystal next to no gap, so the permittivity is a rough one, from a coarse k-mesh that avoids the points of high symmetry.", "At a charge of 0 or above, the vacancy's holes can bond the anions around it in many ways. So further starting structures brought those anions together, or moved one towards the empty site. The most promising new structures, if any, were also relaxed in r²SCAN, and count where it finds them clearly lower. A still lower one isn't ruled out.", "The remaining notes are on the crystal's structure and ground state.", "r²SCAN puts Cu's and Ag's filled d levels too high, so such a compound's gap is typically 0.6 to 1.1 eV too narrow, and can close."], "caution": "Some of these results are doubtful; see the notes after them.", "structure": {"cell": {"a": 8.185, "b": 8.199, "c": 6.979, "beta": 125.59}, "sites": [["Cu", "4b", 0, 0.2354, 0], ["Hg", "2a", 0.4898, 0, 0.4815], ["Sn", "2a", 0.9987, 0, 0.4839], ["Se", "2a", 0.611, 0, 0.1987], ["Se", "4b", 0.1371, 0.2431, 0.7715], ["S", "2a", 0.0982, 0, 0.2107]], "relaxed_in": "r²SCAN", "starting_structure": "a calculated one from the Open Quantum Materials Database"}, "values": {"host_band_gap_eV": 0.41, "stable_charges": [-1, -2], "further_charges_may_be_stable": true, "transition_levels": [{"charges": "-1/-2", "above_valence_band_eV": null, "below_conduction_band_eV": null}], "formation_energy_with_fermi_level_at_valence_band_top_eV": {"0": 1.55, "-1": null, "-2": 1.84}, "formation_energy_with_fermi_level_in_mid_gap_eV": null, "growth_for_these_energies": {"favours_the_defect": "most", "chemical_potentials_from_elements_at_0_K_eV": {"Hg": -0.15}, "in_equilibrium_with": ["the phases into which the crystal would decompose, in its place", "solid HgSe from the Materials Project", "solid SnSe from the Materials Project", "solid SnSe₂ from the Materials Project"]}, "opposite_growth": {"chemical_potentials_from_elements_at_0_K_eV": {"Hg": 0.0}, "in_equilibrium_with": ["the phases into which the crystal would decompose, in its place", "elemental Hg"], "adds_to_formation_energy_eV": 0.15}}, "ground_state": {"method": "r²SCAN", "program": "our DFT code", "energy_above_hull_meV_per_atom": 11, "magnetic_order": "none"}, "notes_on_the_results": {"notes": ["Aligned by the mean electrostatic potential, HSE06's valence-band top lies 0.53 eV below r²SCAN's, and its conduction-band bottom 0.12 eV below r²SCAN's, whose gap is 0.00 eV with the supercell's settings. Since its bands meet or nearly do, r²SCAN's edges needn't be the same states as HSE06's, so whatever rests on them is rough. Spin–orbit coupling is left out, and may narrow that gap by up to a few tenths of an eV. Unless it is said below, a deep level stays put while those edges move, so its depth changes by that edge's shift.", "The level (−1/−2) isn't settled: at a charge of −1, no state was found that holds its hole, but with a calculated band mass of 1.6 free-electron masses that would be bound too tightly for a hydrogen-like model. Whatever that state's energy, the charges 0 and −2 cross 0.14 eV above the valence-band top and 0.26 eV below the conduction-band bottom.", "At a charge of −2, its nearest S (at first 2.61 Å away) moves about 0.15 Å inwards, and its 3 nearest Se (at first 2.67 Å away) move about 0.25 Å inwards. At a charge of 0, one Se atom nearby moves 1.0 Å towards the site, and then has 1 Cu at 2.42 Å, 1 Se at 2.47 Å and 1 Sn at 2.67 Å, while one other Se atom moves 1.0 Å towards the site.", "These energies put the crystal 11 meV per atom above its competing phases of other formulas, which is within the functional's error, so it is taken as level with them, which narrows the chemical potentials' range or fixes them.", "These further numbers aren't settled. With a calculated band mass of 1.6 free-electron masses, a hydrogen-like model would bind the hole at a charge of −1 by roughly 0.28 eV, though it doesn't hold for so tight an orbit.", "Whether a charge more positive than −1 is stable isn't known, since that turns on an energy that this method can't give.", "These numbers aren't settled, and are only for information. With the Fermi level at the valence-band top, the formation energy came out at 1.59 eV or less at a charge of −1. A bound isn't a run's energy, but that of the next charge with a weakly bound carrier added. In mid-gap the formation energy came out at 1.38 eV or less.", "With so narrow a gap in r²SCAN the bands are far from parabolic, so the band mass is rough, and so is a shallow level's depth. Only the nearest neighbours are listed, so longer bonds may be left out."]}, "run_times": {"this_property": ["Our DFT code, r²SCAN single point (8 atoms, 60 k-points): 9 s on 4 vCPUs (Intel Xeon 6975P-C).", "Our DFT code, HSE06 single point with band energies, 2 runs (8 atoms, 75 k-points): 86 s (bands at 5 k-points) and 2.2 min (bands at 3 k-points) on 16 vCPUs (AMD EPYC).", "Our DFT code, HSE06 single point (8 atoms, 75 k-points): 80 s on 16 vCPUs (AMD EPYC).", "Our DFT code, r²SCAN single point with band energies (8 atoms, 100 k-points, bands at 4 k-points): 17 s on 4 vCPUs (Intel Xeon 6975P-C).", "Our DFT code, r²SCAN DFPT permittivity and Born charges with their ground state (8 atoms, 45 k-points): 6.6 min on 4 vCPUs (AMD EPYC 9R45).", "Our DFT code, r²SCAN DFPT Γ-point phonons with their ground state (8 atoms, 45 k-points): 35 min on 4 vCPUs (AMD EPYC 9R45).", "pydefect, finite-size charge corrections, 14 runs: 2 to 3 s each on 4 vCPUs, summing to 34 s.", "Its runs, timed or not, include those on the perfect crystal, and any on an element, but not those behind its hull of competing phases."]}}